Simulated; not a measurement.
{"formula": "C36H30I2P2Pd", "space_group": "P-1", "property": "Bader charges", "method": {"name": "r²SCAN+rVV10, with Bader's analysis of the density", "program": "our DFT code", "known_error": "In our tests on over 100 crystals, our DFT code's and VASP's mean charges of an element differed by 0.01 e in the median, and by about 0.3 e at most, in perchlorates, where our DFT code's match a calculation with all the electrons."}, "notes": ["Sites are numbered by element in the order of the structure's list, and are given only where an element's atoms differ by 0.05 e or more.", "A Bader charge is not an oxidation state: in a salt it's usually smaller, and in an alloy it also counts how the atoms share the space.", "Our own script averages the atoms' charges, and gives any maximum of the density on a bond between two like atoms of a non-metal or metalloid to those atoms.", "The values leave out spin–orbit coupling.", "The remaining notes are on the crystal's structure and ground state.", "In a crystal of molecules, the gap in r²SCAN+rVV10 was typically 35 to 45% narrower than by G₀W₀ in our tests.", "With spin–orbit coupling a gap in r²SCAN+rVV10 is usually too narrow, so it needn't be nearer the real one than the gap without."], "values": {"mean_charges_e": {"Pd": 0.08, "C": -0.14, "P": 1.91, "H": 0.06, "I": -0.35}, "charges_of_unlike_sites_e": {"C1": -0.03, "C2": -0.67, "C3": -0.03, "C4": -0.64, "C5": -0.04, "C6": -0.04, "C7": -0.02, "C8": -0.64, "C9": -0.03, "C10": -0.04, "C11": -0.04, "C12": -0.03, "C13": -0.04, "C14": -0.04, "C15": -0.03, "C16": -0.03, "C17": -0.04, "C18": -0.04}, "mean_basin_volumes_Å3": {"Pd": 22.4, "C": 11.7, "P": 10.2, "H": 6.7, "I": 48.3}}, "structure": {"cell": {"a": 9.355, "b": 9.204, "c": 10.74, "alpha": 70.92, "beta": 87.11, "gamma": 66.23}, "sites": [["Pd", "1a", 0, 0, 0], ["C", "2i", 0.0452, 0.4908, 0.1644], ["C", "2i", 0.0817, 0.8102, 0.3424], ["C", "2i", 0.1112, 0.9516, 0.3275], ["C", "2i", 0.1126, 0.5749, 0.2123], ["C", "2i", 0.1226, 0.6806, 0.4653], ["C", "2i", 0.137, 0.334, 0.1544], ["C", "2i", 0.1792, 0.9648, 0.433], ["C", "2i", 0.1949, 0.2011, 0.766], ["C", "2i", 0.1892, 0.6947, 0.571], ["C", "2i", 0.2172, 0.8372, 0.5548], ["C", "2i", 0.2476, 0.2269, 0.64], ["C", "2i", 0.2734, 0.4967, 0.2527], ["C", "2i", 0.2907, 0.1797, 0.872], ["C", "2i", 0.2968, 0.2569, 0.1944], ["C", "2i", 0.364, 0.3383, 0.245], ["C", "2i", 0.3932, 0.234, 0.6206], ["C", "2i", 0.4339, 0.1916, 0.8519], ["C", "2i", 0.4849, 0.2192, 0.7257], ["P", "2i", -0.0006, 0.794, 0.2007], ["H", "2i", 0.0789, 0.4525, 0.8676], ["H", "2i", 0.0802, 0.0514, 0.2326], ["H", "2i", 0.0809, 0.2743, 0.114], ["H", "2i", 0.1045, 0.5676, 0.478], ["H", "2i", 0.176, 0.241, 0.5569], ["H", "2i", 0.2016, 0.0755, 0.4192], ["H", "2i", 0.2192, 0.5946, 0.6662], ["H", "2i", 0.2529, 0.1529, 0.971], ["H", "2i", 0.2654, 0.8498, 0.6384], ["H", "2i", 0.3288, 0.5603, 0.2887], ["H", "2i", 0.3691, 0.1342, 0.187], ["H", "2i", 0.4341, 0.2526, 0.5227], ["H", "2i", 0.4024, 0.7739, 0.2903], ["H", "2i", 0.4886, 0.2798, 0.2755], ["H", "2i", 0.5058, 0.1788, 0.9342], ["I", "2i", 0.2403, 0.7795, 0.9297]], "relaxed_in": "r²SCAN+rVV10", "starting_structure": "a measured one from the Crystallography Open Database"}, "ground_state": {"method": "r²SCAN+rVV10", "program": "our DFT code", "energy_above_hull_meV_per_atom": 164, "magnetic_order": "none"}, "notes_on_the_results": {"notes": ["The basins leave out 5% of the cell, where the density is under 0.001 electrons per bohr³."]}, "run_times": {"this_property": ["Our DFT code, r²SCAN+rVV10 single point with Bader charges (71 atoms, 48 k-points): 66 s on 16 vCPUs (Intel Xeon)."]}}